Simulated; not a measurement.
{"formula": "ScAgGe2", "space_group": "P4/mmm", "property": "relaxed structure and formation energy", "method": {"name": "r²SCAN", "program": "dft", "known_error": "On alloys and other crystals with few anions or none in our tests, it missed measured formation enthalpies by 0.05 eV per atom and volumes by 1.5% on average. Its competing phases and elements may have used any of our builds. Put on one zero, their energies agreed within 0.13 meV per atom in nine of ten, but about one magnetic run in fifty ended in another state."}, "notes": ["A learned potential took the relaxation's first steps, and DFT finished it. No distortion of lower symmetry was looked for, except any that an order of spins or orbitals brings, so the crystal may be unstable against one.", "The hull is built from a list of measured and predicted phases of these elements, in the same method. Most of those were relaxed by a learned potential and then loosely by DFT, which in a few left the potential's cell as it was.", "In our tests the cohesive energies of 22 transition metals missed by 0.4 eV per atom on average, and a compound carries its elements' errors in proportion.", "The states at the Fermi level are averaged over about 0.1 eV.", "The formation energy is relative to hcp Sc (ferromagnetic in r²SCAN, unlike the real metal; the moments lower that metal by about 40 meV per Sc atom), fcc Ag and diamond Ge.", "Our list of phases has no other structure of this formula, so none was compared."], "values": {"formation_energy_eV_per_atom": -0.31, "energy_above_hull_meV_per_atom": 142, "cohesive_energy_eV_per_atom": 3.97, "band_gap_eV": 0.0, "states_at_fermi_level_per_eV_per_atom": 0.43, "unenhanced_sommerfeld_coefficient_mJ_per_K2_per_mol_of_atoms": 1.01, "density_g_per_cm3": 6.94, "volume_Å3_per_atom": 17.84, "magnetic_order": "none", "dimensions_of_bonding": 3, "is_polar": false, "nearest_neighbours_Å": {"Ag–Ge": 2.9, "Sc–Ge": 2.9}, "neighbours": {"Sc": "8 Ge at 2.90 Å and 4 Ag at 3.02 Å [cuboctahedron]", "Ag": "8 Ge at 2.90 Å and 4 Sc at 3.02 Å [cuboctahedron]", "Ge": "4 Sc at 2.90 Å, 4 Ag at 2.90 Å and 4 Ge at 3.02 Å [cuboctahedron]"}, "shortest_distances_of_other_pairs_Å": {"Sc–Sc": 3.92, "Ag–Ag": 3.92}, "lowest_mixture_of_other_formulas": [{"formula": "ScAgGe", "space_group": "P-62m", "share_of_atoms": 0.75, "formation_energy_eV_per_atom": -0.602, "structure_is_from": "the Materials Project"}, {"formula": "Ge", "share_of_atoms": 0.25}], "energy_above_that_mixture_meV_per_atom": 142}, "structure": {"cell": {"a": 4.267, "c": 3.92}, "sites": [["Sc", "1a", 0, 0, 0], ["Ag", "1c", 0.5, 0.5, 0], ["Ge", "2e", 0, 0.5, 0.5]], "relaxed_in": "r²SCAN", "before_relaxation": {"source": "a calculated one from the Alexandria database", "space_group": "P4/mmm", "cell": {"a": 4.292, "c": 3.95}, "sites": [["Sc", "1a", 0, 0, 0], ["Ag", "1c", 0.5, 0.5, 0], ["Ge", "2e", 0, 0.5, 0.5]]}}, "notes_on_the_results": {"notes": ["No lower state came from starting with parallel or opposed spins."]}, "run_times": {"relaxation_and_ground_state": ["The learned potential PET-MAD, first guess at the structure, which DFT may not use (4 atoms): 15 s on 4 vCPUs (AMD EPYC).", "r²SCAN single point, 10 runs: from 5 s (4 atoms, 432 k-points, light settings) to 12 s (8 atoms, 216 k-points, spin-polarised, light settings) on 4 vCPUs (AMD EPYC), summing to 83 s.", "r²SCAN relaxation (4 atoms, 504 k-points, 5 steps): 10 s on 4 vCPUs (AMD EPYC).", "r²SCAN relaxation (4 atoms, 2,904 k-points, 6 steps): 13 s on 16 vCPUs (AMD EPYC).", "r²SCAN single point with band energies (4 atoms, 588 k-points, bands at 283 k-points): 9 s on 4 vCPUs (AMD EPYC).", "Together these used 11 vCPU-minutes."]}}